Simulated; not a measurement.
{"formula": "MgMnGe", "space_group": "P4/nmm", "property": "surface energy and work function", "of": {"face": "(1 0 0)", "termination": "MgMnGe, with MgMnGe at 2.01 Å beneath it as cut"}, "method": {"name": "r²SCAN on a slab", "program": "dft", "known_error": "In our r²SCAN tests on four faces of Fe and Ni, work functions were 0.25 to 1.0 eV too low, and Fe's mean surface energy matched measurement; other magnets' are untested."}, "notes": ["The slab was started in the crystal's magnetic order, and no other was tried at the face.", "The surface stress is rough: in our test on one face of a metal, it went from 0.8 to 1.9 N/m with the mesh and the thickness.", "The moments are sizes, for each element's outermost atoms, however deep those lie. Each is within a sphere whose radius is about 0.4 of its atom's shortest bond, so a change in that bond at the face changes the value by that alone.", "The cut breaks 15.2 Mg–Ge (2.90 Å), 7.6 Mg–Mn (2.98 Å), 7.6 Mn–Ge (2.56 Å) and 7.6 Mn–Mn (2.84 Å) bonds per nm², for the two new faces together.", "The slab is bare and stoichiometric. A learned potential (PET-OMat) chose its cut and starting positions, from which r²SCAN relaxed it. A reconstruction may have been missed, and no other thickness was tried.", "The remaining notes are on the crystal's structure and ground state.", "r²SCAN can give a metal moments that are too large, or that the real one lacks, and can choose the wrong order.", "r²SCAN's large moments on Mn made several metals' volumes over 5% too large in our tests."], "values": {"surface_energy_J_per_m2": 1.2, "work_function_eV": 3.99, "tensile_surface_stress_averaged_over_directions_N_per_m": -0.2, "outer_atoms_move_out_from_slab_middle_A": {"Mg": -0.28, "Mn": -0.02, "Ge": 0.03}, "moment_within_spheres_of_topmost_atoms_μB": {"Mn": 3.85}, "their_moment_within_spheres_in_the_crystal_μB": {"Mn": 3.58}}, "structure": {"origin_choice": 2, "cell": {"a": 4.012, "c": 6.538}, "sites": [["Mg", "2c", 0.25, 0.25, 0.3377], ["Mn", "2a", 0.75, 0.25, 0], ["Ge", "2c", 0.25, 0.25, 0.7556]], "relaxed_in": "r²SCAN", "starting_structure": "a measured one from the Crystallography Open Database", "slab": {"atoms": 18, "thickness_A": 12.0, "surface_cell": {"a": 4.01, "b": 6.54, "gamma": 90.0}}}, "ground_state": {"method": "r²SCAN", "program": "dft", "energy_above_hull_meV_per_atom": 0, "magnetic_order": "antiferromagnetic"}, "run_times": {"this_property": ["The learned potential PET-OMat, first guess at the structure, which DFT may not use (6 atoms): 7 s on 4 vCPUs (Intel Xeon).", "The learned potential PET-OMat, screening and relaxations of candidate slabs, 3 runs (at most 96 atoms): from 26 s (1 face) to 2.2 min (12 faces) on 16 vCPUs, summing to 3.2 min.", "r²SCAN relaxation in a fixed cell, 3 runs (spin-polarised, cell with vacuum): from 12 s (12 atoms, 81 k-points, 4 steps) to 1.7 min (24 atoms, 45 k-points, 5 steps) on 16 vCPUs (AMD EPYC), summing to 3.0 min.", "r²SCAN single point, 6 runs (spin-polarised): from 13 s (6 atoms, 1,960 k-points) to 1.8 min (24 atoms, 112 k-points, cell with vacuum) on 16 vCPUs (AMD EPYC), summing to 5.0 min.", "Together these used 3.0 vCPU-hours.", "These runs were for 3 cuts of its faces together."]}}